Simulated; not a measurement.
{"formula": "Co2AsP", "space_group": "Pmc2_1", "property": "magnetic ground state among collinear orders", "method": {"name": "r²SCAN", "program": "dft", "known_error": "On metals of V to Ni other than oxides and halides in our tests, it told rightly whether a magnet has a net moment or is an antiferromagnet in 82 of 96, made strong magnets' net moments 14% too large on average, and gave moments to 13 of 22 that have no magnetic order. Its competing phases and elements may have used any of our builds. Put on one zero, their energies agreed within 0.13 meV per atom in nine of ten, but about one magnetic run in fifty ended in another state."}, "notes": ["The moments are spins alone, and a site's is that within a sphere whose radius is about 0.4 of its atom's shortest bond.", "A label such as Co1 counts that element's sites, in the structure's order.", "The polarisation is averaged over about 0.1 eV.", "Moments that are too large can reverse the polarisation's sign, as they do in iron.", "r²SCAN puts the magnetic metals Cr, Fe and Co too low in energy beside many of their compounds, so one that has been made can seem unstable, most of all where that element is among its competing phases.", "In our tests r²SCAN made most magnetic metals' net moments too large, a few by over half. A weak moment can be several times too large, and even a large one may not be real."], "caution": "Some of these results are doubtful; see the notes after them.", "values": {"magnetic_order": "ferromagnetic", "kind_of_order_is_decided_in_this_method": true, "net_moment_μB_per_formula_unit": 0.61, "magnetisation_T": 0.14, "site_moments_μB": {"Co1": 0.37, "Co2": 0.29}, "spin_polarisation_at_fermi_level_percent": 53, "list_of_orders": [{"order": "parallel spins", "energy_meV_per_magnetic_atom": 0}, {"order": "spins opposed in half of the Co1–Co2 pairs at 2.85 Å, all of the Co1–Co1 pairs at 3.35 Å and all at 5.73 Å", "energy_meV_per_magnetic_atom": 10.1}, {"order": "spins opposed in half of the Co1–Co2 pairs at 2.85 Å, all of the Co1–Co1 pairs at 3.35 Å and none at 5.73 Å", "energy_meV_per_magnetic_atom": 12.0}]}, "structure": {"cell": {"a": 3.354, "b": 5.733, "c": 5.113}, "sites": [["Co", "2a", 0, 0.0398, 0], ["Co", "2b", 0.5, 0.4413, 0.0103], ["As", "2a", 0, 0.3345, 0.6964], ["P", "2b", 0.5, 0.1615, 0.2962]], "relaxed_in": "r²SCAN", "starting_structure": "a calculated one from the Open Quantum Materials Database"}, "ground_state": {"method": "r²SCAN", "program": "dft", "energy_above_hull_meV_per_atom": 88}, "notes_on_the_results": {"notes": ["By their coarse meshes of k-points, the list's energies can be several meV off.", "DFT often gives a metal weak moments that the real one lacks, so this one's may not be real.", "This is the lowest state found from 19 collinear starts. The list's distances and energies, per Co, are from rougher runs with fewer k-points, on the structure relaxed from parallel spins. With the two compared states relaxed and with the full k-points, the best other state lies 8.9 meV per Co higher. The list leaves out further states, from +12.6 up."]}}